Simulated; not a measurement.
{"series": "Loss of Me from M(MeCp)Me3 as a radical, in the gas", "what_changes": "the central atom, M", "about": "These values are gathered from the members' own records, and the series may have further members that aren't given here. A pair of members is compared in the methods that have both. The methods disagree on it if two put it in opposite orders, each by more than any stated margin, and it's otherwise too close to tell if one is within that margin. Signs are counted likewise. A percentage is null where the mean size is within the margin. Agreement between methods doesn't show that they're right.", "quantities": [{"quantity": "the reaction's enthalpy at 298 K, in kJ/mol", "methods_and_checks": ["Single points, in Gaussian bases, on PBE0-D3(BJ) structures, with shared vibrational and spin–orbit terms. CCSD(T) is in a triple-zeta basis, with MP2's correction to quadruple zeta. A member may never have been made. The check that follows covers only the members that are marked as within it. On 30 measured transition metals' bond enthalpies (nearly all to F, Cl or methyl, and none of them to Zr or Hf), ωB97M-V is off by a mean of 18 kJ/mol (4.8%), and passes the marks that were set beforehand."], "members": [{"member": "Ti(MeCp)Me3", "note": "It's within the check.", "ωB97M-V": 228.0, "PBE0-D3(BJ)": 228.8, "r²SCAN-D4": 237.1, "ωB97M(2)": 243.0, "CCSD(T)": 243.8}, {"member": "Zr(MeCp)Me3", "ωB97M-V": 305.1, "PBE0-D3(BJ)": 293.7, "r²SCAN-D4": 282.5, "ωB97M(2)": 304.8, "CCSD(T)": 302.0}, {"member": "Hf(MeCp)Me3", "ωB97M-V": 332.5, "PBE0-D3(BJ)": 318.5, "r²SCAN-D4": 307.1, "ωB97M(2)": 332.8, "CCSD(T)": 326.1}, {"member": "Pt(MeCp)Me3", "ωB97M-V": 217.3, "PBE0-D3(BJ)": 212.5, "r²SCAN-D4": 201.5, "ωB97M(2)": 231.6, "CCSD(T)": 227.1}], "agreement": {"margin": 4.0, "all methods": {"on_each_member's_sign": {"agree": 4, "disagree": 0}, "on_each_pair's_order": {"agree": 6, "disagree": 0}}, "PBE0-D3(BJ) against ωB97M-V": {"on_each_member's_sign": {"agree": 4, "disagree": 0}, "on_each_pair's_order": {"agree": 6, "disagree": 0}, "mean_difference": -7.35, "mean_absolute_difference_as_percent_of_the_mean_size": 2.9, "mean_absolute_difference_in_changes_between_members_as_percent_of_their_mean_size": 12.1}, "r²SCAN-D4 against ωB97M-V": {"on_each_member's_sign": {"agree": 4, "disagree": 0}, "on_each_pair's_order": {"agree": 6, "disagree": 0}, "mean_difference": -13.7, "mean_absolute_difference_as_percent_of_the_mean_size": 6.7, "mean_absolute_difference_in_changes_between_members_as_percent_of_their_mean_size": 26.1}, "ωB97M(2) against ωB97M-V": {"on_each_member's_sign": {"agree": 4, "disagree": 0}, "on_each_pair's_order": {"agree": 6, "disagree": 0}, "mean_difference": 7.32, "mean_absolute_difference_as_percent_of_the_mean_size": 2.8, "mean_absolute_difference_in_changes_between_members_as_percent_of_their_mean_size": 14.2}, "CCSD(T) against ωB97M-V": {"on_each_member's_sign": {"agree": 4, "disagree": 0}, "on_each_pair's_order": {"agree": 6, "disagree": 0}, "mean_difference": 4.02, "mean_absolute_difference_as_percent_of_the_mean_size": 3.2, "mean_absolute_difference_in_changes_between_members_as_percent_of_their_mean_size": 18.8}}}, {"quantity": "the length of the bond that breaks, in Å", "methods_and_checks": ["Relaxed in PBE0-D3(BJ), in the DFT code. On 33 measured gas-phase bond lengths, PBE0-D3(BJ) is off by a mean of 0.009 Å (0.5%), and passes the marks that were set beforehand."], "members": [{"member": "Ti(MeCp)Me3", "PBE0-D3(BJ)": 2.085}, {"member": "Zr(MeCp)Me3", "PBE0-D3(BJ)": 2.237}, {"member": "Hf(MeCp)Me3", "PBE0-D3(BJ)": 2.216}, {"member": "Pt(MeCp)Me3", "PBE0-D3(BJ)": 2.053}]}]}